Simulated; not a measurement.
{"formula": "Li2MnPtO6", "space_group": "C2", "property": "band gap", "method": {"name": "HSE06, without phonons or spin–orbit coupling", "program": "dft", "known_error": "In our tests on 44 magnetic insulators of 3d metals, HSE06 missed the measured gap, mostly an edge of absorption, by 0.7 eV on average, and was usually too wide."}, "notes": ["The least direct gap is taken within one spin.", "HSE06's band edges were sought on its k-mesh, at points where the ground state's bands lie at or near their edges, and where its own levels pointed to a narrower gap. So a place that symmetry doesn't fix is usually taken from those bands, and is only rough.", "HSE06 with spin–orbit coupling isn't set up here for magnets.", "Spin–orbit coupling, which is left out, may change this gap.", "Coordinates of k are in the reciprocal axes of the conventional cell.", "The remaining notes are on the crystal's structure and ground state.", "Without a U, r²SCAN can turn an insulating oxide or halide with moments into a metal.", "The magnetic orders were compared without spin–orbit coupling, which is strong on Pt, and can change which is lowest.", "r²SCAN can give a metal moments that are too large, or that the real one lacks, and can choose the wrong order."], "caution": "Some of these results are doubtful; see the notes after them.", "structure": {"cell": {"a": 4.911, "b": 8.944, "c": 4.934, "beta": 105.91}, "sites": [["Li", "2a", 0, 0, 0], ["Li", "2a", 0, 0.3009, 0], ["Mn", "2b", 0, 0.4861, 0.5], ["Pt", "2b", 0, 0.8096, 0.5], ["O", "4c", 0.2021, 0.643, 0.7221], ["O", "4c", 0.2399, 0.345, 0.729], ["O", "4c", 0.2443, 0.4577, 0.273]], "relaxed_in": "r²SCAN", "starting_structure": "a calculated one from the Open Quantum Materials Database"}, "values": {"band_gap_eV": 0.89, "gap_type": "indirect", "valence_top_at": "near k = (0.2, 0.94, 0.36)", "conduction_bottom_at": "Γ", "least_direct_gap_eV": 0.96, "least_direct_gap_at": "near k = (0.15, 1, 0.35)", "band_gap_with_spin_orbit_eV": null}, "ground_state": {"method": "r²SCAN", "program": "dft", "energy_above_hull_meV_per_atom": 160, "band_gap_eV": 0.0, "band_gap_with_spin_orbit_eV": 0.0, "magnetic_order": "ferrimagnetic"}, "notes_on_the_results": {"notes": ["Both edges belong to the majority spin.", "HSE06 can hold up moments and open a false gap in a compound of a 4d or 5d metal that is really a metal, as many ruthenates and molybdates are.", "The structure was relaxed as a metal's, since r²SCAN leaves it no gap.", "The remaining notes are on the crystal's structure and ground state.", "Spin–orbit coupling takes the ground state's density of states at the Fermi level from 0.22 to 0.38 per eV per atom."]}, "run_times": {"this_property": ["HSE06 single point with band energies, 5 runs (10 atoms, 180 k-points, spin-polarised): from 73 s (bands at 17 k-points) to 2.6 min (bands at 7 k-points) on 16 vCPUs, summing to 9.4 min.", "PBEsol+U single point, 7 runs (10 atoms, 3×3×3 k-mesh, spin-polarised): 8 to 14 s each on 4 vCPUs (Intel Xeon), summing to 84 s.", "PBEsol+U search for the lowest filling of the orbitals (10 atoms, 3×3×3 k-mesh, spin-polarised, light settings): 11 s on 4 vCPUs (Intel Xeon).", "Together these used 2.6 vCPU-hours."]}}